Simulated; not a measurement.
{"formula": "U3NpOs2", "space_group": "Cm", "property": "Mössbauer parameters", "of": {"nucleus": "237Np"}, "method": {"name": "r²SCAN", "program": "dft", "known_error": "In our tests its isomer shifts missed 6 measured ones by 6 mm/s on average, of a range of 92."}, "notes": ["The parameters are for atoms at rest. They are calculated with harder PAW data than usual. Velocities are for the γ ray of 59.54 keV. The coupling is eQVzz, for the ground level's tabulated quadrupole moment Q of +3886 mb (Stone, IAEA, INDC(NDS)-0833, 2021).", "The isomer shift is against NpAl₂, from the density at the nucleus by a straight line that is fitted to the measured shifts of 6 sites. So few sites, of which only one is in a metal, make the known error itself unsure. The one of Np(VI) was missed by 16 mm/s when it was left out of the fit. We haven't compared this nucleus's calculated couplings with measured ones.", "Spin–orbit coupling is left out, which can move the gradients at and beside U, Np and Os. In our tests it moved some heavy elements' by next to nothing, and Bi's in Bi₂Se₃ by over half.", "The gradients are those of the magnetic state, whose order, uneven filling of the orbitals or slight distortion can give a site a gradient or an asymmetry that the structure's symmetry forbids.", "The remaining notes are on the crystal's structure and ground state.", "A partly filled 5f shell has several states in r²SCAN, and a calculation can end in one that is up to 0.1 eV per atom above the lowest, with another gap and another ranking of the magnetic orders. In our tests, r²SCAN's volumes for metals with moments on uranium, plutonium or americium ran from 6% too small to 15% too large.", "The ground state's moments on uranium and neptunium are the spins alone, without the orbital moments that spin–orbit coupling brings. The real moments on uranium and neptunium, and their order, may be quite different, and in many such metals they vanish.", "DFT can miss strong correlation in the 5f bands of uranium and neptunium, so the real states at the Fermi level may be quite different.", "r²SCAN can give a metal moments that are too large, or that the real one lacks, and can choose the wrong order."], "structure": {"cell": {"a": 10.125, "b": 4.567, "c": 5.93, "beta": 126.45}, "sites": [["U", "2a", 0, 0, 0], ["U", "2a", 0.0225, 0, 0.4563], ["U", "2a", 0.3499, 0, 0.37], ["Np", "2a", 0.338, 0, 0.9267], ["Os", "2a", 0.6462, 0, 0.9126], ["Os", "2a", 0.7057, 0, 0.4617]], "relaxed_in": "r²SCAN", "starting_structure": "a calculated one from the Alexandria database"}, "values": {"sites": {"Np": {"isomer_shift_mm_per_s": -11, "quadrupole_coupling_mm_per_s": null}}}, "ground_state": {"method": "r²SCAN", "program": "dft", "energy_above_hull_meV_per_atom": 42, "magnetic_order": "antiferromagnetic"}, "notes_on_the_results": {"notes": ["At Np the calculation gives a quadrupole coupling eQVzz of −20.24 mm/s, from Vzz = −10.3 at 41° to its shortest bond (to U) and η = 0.76, with Vzz in 10²¹ V/m².", "No quadrupole coupling is given as a value, since the f shell may be partly filled, and this calculation can't be relied on for which of its orbitals are filled.", "No hyperfine field is given, since at Np it usually comes mostly from the 5f electrons' orbital moment, which needs spin–orbit coupling."]}, "run_times": {"this_property": ["r²SCAN single point with electric field gradients (12 atoms, 980 k-points, spin-polarised, 800 eV cutoff): 29 min on 32 vCPUs (Intel Xeon).", "r²SCAN single point with electric field gradients (12 atoms, 480 k-points, spin-polarised, 800 eV cutoff): 10 min on 16 vCPUs (AMD EPYC).", "Together these used 18 vCPU-hours."]}}